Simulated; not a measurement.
{"formula": "Mn3Sn2", "space_group": "R-3m", "property": "plasma frequency and Fermi velocity", "method": {"name": "r²SCAN", "program": "The DFT code and BoltzTraP2 26.3.1", "known_error": "In our tests on 28 metals, its plasma frequencies missed the measured ones by 13% in the median and were mostly too high, most of all in the magnets Fe and FeSn, at 1.7 and 2.6 times the measured."}, "notes": ["BoltzTraP2 interpolated the bands from 1214 irreducible k-points. The sums over the Fermi surface are at 300 K, without spin–orbit coupling, averaged over magnetic domains. The plasma frequency is Drude's, unscreened. All electrons are taken to have one mean free path λ, which isn't calculated. Correlations that make electrons heavier are left out.", "These are the figures of the magnetic order that is given, and can change much with that order.", "The remaining notes are on the crystal's structure and ground state.", "r²SCAN can give a metal moments that are too large, or that the real one lacks, and can choose the wrong order.", "r²SCAN's large moments on Mn made several metals' volumes over 5% too large in our tests."], "caution": "The crystal's structure or ground state is in some doubt; see the notes after the results.", "values": {"plasma_frequency_eV": 1.84, "rms_fermi_velocity_1e5_m_per_s": 1.93, "resistivity_times_mean_free_path_1e-16_ohm_m2": 30.8, "lowest_plasma_frequency_eV": 1.79, "highest_plasma_frequency_eV": 1.86, "resistivity_times_mean_free_path_along_best_axis_1e-16_ohm_m2": 29.7, "resistivity_times_mean_free_path_along_worst_axis_1e-16_ohm_m2": 33.0}, "structure": {"cell": {"a": 5.598, "c": 20.793}, "sites": [["Mn", "18h", 0.1637, 0.8363, 0.4436], ["Sn", "6c", 0, 0, 0.1103], ["Sn", "6c", 0, 0, 0.3316]], "relaxed_in": "r²SCAN", "starting_structure": "a guess, made by putting other elements into another crystal's structure, and relaxing or resizing it with learned potentials"}, "ground_state": {"method": "r²SCAN", "program": "dft", "energy_above_hull_meV_per_atom": 8, "magnetic_order": "antiferromagnetic"}, "notes_on_the_results": {"notes": ["The plasma frequency is 1.86 eV in the ab plane and 1.79 along c, with a root mean square of 1.84. On their own k-mesh, these sums have 0.65 states per eV and atom at the Fermi level.", "The resistivity times λ is 29.7 × 10⁻¹⁶ Ω m² in the ab plane and 33.0 along c, with a harmonic mean of 30.8.", "The remaining notes are on the crystal's structure and ground state.", "The crystal lies 8 meV per atom above another structure of this formula, one from the Materials Project in space group Pnma.", "In its magnetic order, a distortion strains the crystal by up to 1.5% and shifts atoms by up to 0.05 Å, which is averaged out in the structure that is given."]}, "run_times": {"this_property": ["r²SCAN single point with band energies, 11 runs (20 atoms, 240 k-points, spin-polarised): from 47 s (bands at 58 k-points) to 2.4 min (bands at 320 k-points) on 16 vCPUs (AMD EPYC), summing to 19 min.", "BoltzTraP2, band interpolation and Boltzmann transport, 4 runs (20 atoms, 20 bands): from 5 s (58 irreducible k-points) to 14 s (1,214 irreducible k-points) on 4 vCPUs (AMD EPYC), summing to 31 s.", "Together these used 5.2 vCPU-hours."]}}